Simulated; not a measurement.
{"formula": "Ag3TaTe4", "space_group": "P-43m", "property": "spin–orbit splittings at the band edges", "method": {"name": "r²SCAN with spin–orbit coupling", "program": "dft", "known_error": "In our tests on 11 semiconductors with no atom heavier than tellurium, r²SCAN's split-off energies were typically 5% under the measured ones (in Carrier and Wei, arXiv:cond-mat/0403409), while its gaps are usually too narrow, and its spin splittings have had only one test against measurement (Sakano et al., arXiv:1205.3005)."}, "notes": ["The bands, and so the gap, were made self-consistent with spin–orbit coupling, with no atom moved.", "Coordinates of k are in the reciprocal axes of the conventional cell.", "The remaining notes are on the crystal's structure and ground state.", "r²SCAN+rVV10 puts Cu's and Ag's filled d levels too high, so such a compound's gap is typically 0.6 to 1.1 eV too narrow, and can close.", "With spin–orbit coupling a gap in r²SCAN+rVV10 is usually too narrow, so it needn't be nearer the real one than the gap without."], "structure": {"cell": {"a": 6.352}, "sites": [["Ag", "3c", 0, 0.5, 0.5], ["Ta", "1b", 0.5, 0.5, 0.5], ["Te", "4e", 0.2548, 0.2548, 0.2548]], "relaxed_in": "r²SCAN+rVV10", "starting_structure": "a calculated one, made by putting other elements into a structure from the Materials Project or the Crystallography Open Database and relaxing it with the learned potential PET-OMat"}, "values": {"r²SCAN_gap_without_the_coupling_eV": 1.45, "r²SCAN_gap_with_the_coupling_eV": 1.33, "valence_top_at": "near k = (0.5, 0.49, 0.49)", "conduction_bottom_at": "near k = (0.5, 0.04, 0)", "valence_split_off_energy_eV": 0.3, "valence_spin_splitting_meV": 2, "conduction_spin_splitting_meV": 30, "conduction_spin_splitting_coefficient_α_eV_Å": 0.37}, "ground_state": {"method": "r²SCAN+rVV10", "program": "dft", "energy_above_hull_meV_per_atom": 0, "magnetic_order": "none"}, "notes_on_the_results": {"notes": ["Without the coupling, the valence edge at R has three levels within 1.0 meV. With it, the second pair of levels there lies under 1 meV lower than the first, and the third 302 meV lower. That fits one threefold level which the crystal field has split, with a split-off energy of 302 meV, though the levels' orbitals weren't examined.", "Without the coupling, the conduction edge isn't a threefold level that lies clear of the other bands, so it gets no split-off energy.", "Spins at the valence edge: the band's two branches lie 2.1 meV apart. The edge lies 0.015 Å⁻¹ from R, where time reversal makes them meet, and 1.1 meV higher than the band there. At R the level is fourfold, or nearly, so no one linear coefficient describes it. In the directions that were tried, a step of 0.004 Å⁻¹ parts the two levels nearest the gap as an α of up to 0.09 eV Å would, which doesn't count.", "Spins at the conduction edge: the band's two branches lie 30 meV apart. The edge lies 0.041 Å⁻¹ from X, where time reversal makes them meet, and 7.8 meV lower than the band there. Near X they part by 2αk, with a linear coefficient α of 0.37 eV Å across [1 0 0] and next to nothing along it. The spins turn the opposite way to k as k goes round the point, in Dresselhaus's pattern. Their component along any one axis makes up at most 50% of their squared length, with each direction of k weighted by its splitting squared. The points that are equivalent to it, or nearly, have other axes, and over them all the share is 33%. Rashba's pattern makes up 0% of the spins' squared length, with the same weights.", "The remaining notes are on the crystal's structure and ground state.", "The crystal's relaxation began in space group Cmm2 with 8 atoms in the primitive cell, and ended within 0.03 Å of the higher symmetry of space group P-43m."]}, "run_times": {"this_property": ["r²SCAN single point, 2 runs (8 atoms): 12 s (32 k-points) and 28 s (144 k-points) on 4 vCPUs (AMD EPYC).", "r²SCAN single point with band energies, 3 runs (8 atoms, 32 k-points): from 12 s (bands at 8 k-points) to 36 s (bands at 65 k-points) on 4 vCPUs (AMD EPYC), summing to 82 s.", "r²SCAN+SOC single point with band energies (8 atoms, 32 k-points, with a search for the band edges over many further k-points): 43 s on 16 vCPUs (AMD EPYC).", "Together these used 20 vCPU-minutes."]}}